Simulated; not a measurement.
{"formula": "C8H16CuN2O5", "space_group": "Pmmn", "property": "Bader charges", "method": {"name": "r²SCAN+rVV10, with Bader's analysis of the density", "program": "our DFT code", "known_error": "In our tests on over 100 crystals, our DFT code's and VASP's mean charges of an element differed by 0.01 e in the median, and by about 0.3 e at most, in perchlorates, where our DFT code's match a calculation with all the electrons."}, "notes": ["Sites are numbered by element in the order of the structure's list, and are given only where an element's atoms differ by 0.05 e or more.", "A Bader charge is not an oxidation state: in a salt it's usually smaller, and in an alloy it also counts how the atoms share the space.", "Our own script averages the atoms' charges, and gives any maximum of the density on a bond between two like atoms of a non-metal or metalloid to those atoms.", "The remaining notes are on the crystal's structure and ground state.", "r²SCAN binds monovalent Cu in oxides too weakly against divalent Cu and the metal, by about 0.1 eV for each Cu atom in our test against measurement. So it makes Cu₂O unstable against CuO and Cu, though the real one is stable.", "Without a U, the gap in r²SCAN+rVV10 of a compound with moments on an open d shell can be several times too narrow.", "r²SCAN+rVV10 can choose the wrong magnetic order, or give one to a crystal that really has none."], "values": {"mean_charges_e": {"N": -1.04, "H": 0.13, "Cu": 1.16, "C": 0.65, "O": -1.26}, "charges_of_unlike_sites_e": {"H1": 0.64, "H2": 0.02, "H3": 0.04, "H4": 0.08, "H5": 0.05, "C1": 1.74, "C2": 0.29, "C3": 0.29, "O1": -1.29, "O2": -1.28, "O3": -1.24}, "mean_basin_volumes_Å3": {"N": 8.2, "H": 5.1, "Cu": 10.9, "C": 7.1, "O": 16.4}}, "structure": {"origin_choice": 2, "cell": {"a": 6.731, "b": 11.787, "c": 6.244}, "sites": [["N", "4f", 0.5583, 0.25, 0.1601], ["H", "4e", 0.25, 0.1833, 0.7184], ["H", "4e", 0.25, 0.5644, 0.3576], ["H", "8g", 0.0731, 0.6497, 0.1134], ["H", "8g", 0.0807, 0.5732, 0.8707], ["H", "8g", 0.0749, 0.6751, 0.5381], ["Cu", "2a", 0.25, 0.25, 0.1666], ["C", "4e", 0.25, 0.0282, 0.3859], ["C", "4f", 0.6348, 0.25, 0.3821], ["C", "8g", 0.1353, 0.6483, 0.9523], ["O", "2a", 0.25, 0.25, 0.8126], ["O", "4e", 0.25, 0.0613, 0.5744], ["O", "4e", 0.25, 0.0855, 0.2143]], "relaxed_in": "r²SCAN+rVV10", "starting_structure": "a measured one from the Crystallography Open Database"}, "ground_state": {"method": "r²SCAN+rVV10", "program": "our DFT code", "energy_above_hull_meV_per_atom": 181, "magnetic_order": "antiferromagnetic"}, "notes_on_the_results": {"notes": ["The remaining notes are on the crystal's structure and ground state.", "Its volume ends 6% smaller than in the measured structure from which it began. The calculation leaves out thermal and zero-point expansion."]}, "run_times": {"this_property": ["Our DFT code, r²SCAN+rVV10 single point with Bader charges (128 atoms, 48 k-points, spin-polarised): 4.3 min on 16 vCPUs (AMD EPYC)."]}}